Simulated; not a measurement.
{"formula": "TlAsS2", "space_group": "P2_1/c", "property": "band gap", "method": {"name": "HSE06, without phonons or spin–orbit coupling, but for the values that name the coupling", "program": "dft", "known_error": "In our tests on 150 semiconductors to which it gave 1 to 4 eV, HSE06 missed the measured gap by 0.3 eV on average, and was up to about 1 eV too narrow in ionic ones."}, "notes": ["HSE06's band edges were sought on its k-mesh, at points where the ground state's bands lie at or near their edges, and where its own levels pointed to a narrower gap. So a place that symmetry doesn't fix is usually taken from those bands, and is only rough.", "The change that spin–orbit coupling makes to the gap is from HSE06 made self-consistent with it.", "In our tests on 16 gaps under 4 eV, HSE06 with the coupling was 0.2 eV narrower than measured on average, and it can be 1 eV narrower in an ionic crystal.", "Coordinates of k are in the reciprocal axes of the conventional cell."], "caution": "The crystal's structure or ground state is in some doubt; see the notes after the results.", "structure": {"cell": {"a": 6.097, "b": 11.36, "c": 12.3, "beta": 104.65}, "sites": [["Tl", "4e", 0.165, 0.1864, 0.0539], ["Tl", "4e", 0.2677, 0.5572, 0.8992], ["As", "4e", 0.2244, 0.6648, 0.1941], ["As", "4e", 0.4635, 0.0886, 0.8632], ["S", "4e", 0.1874, 0.5577, 0.6497], ["S", "4e", 0.2679, 0.0388, 0.681], ["S", "4e", 0.2788, 0.6851, 0.3754], ["S", "4e", 0.421, 0.2109, 0.3319]], "relaxed_in": "r²SCAN+rVV10", "starting_structure": "a measured one from the Crystallography Open Database"}, "values": {"band_gap_eV": 2.18, "gap_type": "indirect", "valence_top_at": "near k = (0.42, 0.04, −0.42)", "conduction_bottom_at": "Γ", "least_direct_gap_eV": 2.39, "least_direct_gap_at": "zone-boundary point k = (0.5, 0, 0)", "band_gap_with_spin_orbit_eV": 2.1, "least_direct_gap_with_spin_orbit_eV": 2.29}, "measured": ["Measured: band gap 1.8 eV (lorandite).", "Measured: band gap 2.25 eV (lorandite, single crystal, polarized optical spectroscopy)."], "ground_state": {"method": "r²SCAN+rVV10", "program": "dft", "energy_above_hull_meV_per_atom": 0, "band_gap_eV": 1.74, "band_gap_with_spin_orbit_eV": 1.66, "magnetic_order": "none"}, "notes_on_the_results": {"notes": ["The remaining notes are on the crystal's structure and ground state.", "Learned potentials relaxed some other structures of this formula and put them higher, and DFT didn't calculate them, so one may still be lower."]}, "run_times": {"this_property": ["HSE06 single point with band energies (32 atoms, 12 k-points, bands at 10 k-points): 59 s on 32 vCPUs (AMD EPYC).", "HSE06 single point with band energies (32 atoms, 6 k-points, bands at 2 k-points): 30 s on 32 vCPUs (AMD EPYC).", "HSE06+SOC single point with band energies (32 atoms, 6 k-points, bands at 2 k-points): 2.9 min on 32 vCPUs (AMD EPYC).", "Together these used 2.3 vCPU-hours."]}}